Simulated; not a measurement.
{"film": "amorphous In–W oxide (In:W = 5:1)", "atoms_in_a_cell": {"In": 50, "W": 10, "O": 105}, "method": "Plane-wave PAW calculations in our DFT code, on periodic amorphous cells of 52 to 72 metal atoms, which a learned potential quenched and r²SCAN relaxed. The other methods are single points there, and the nuclei are at rest. DD-PBE0 has 1/ε∞ of exact exchange, and HISS is a double range-separated hybrid. DD-RSH-CAM has Thomas and Fermi's range here, counting any filled outer d shells, which isn't fitted to ε(q) as the published method's is. In the gaps that share is 0.258 and that range 1.25 Å⁻¹, while for ε∞ DD-PBE0's share is 1.11 over r²SCAN's ε∞ of the cell. The structures are from the one k-point (¼, ¼, ¼), and the levels and masses from a 2×2×2 mesh that includes Γ. Permittivities are by perturbation theory, with the field on a shifted 2×2×2 mesh in r²SCAN, and at that one k-point in DD-PBE0, which lowered a hybrid's ε∞ by 1% in a cell of InGaZnO₄. The middle of the smooth cutoff is at 540 eV, or 510 in the hybrids and 570 in TASK, and the ageing's trials were at 330.", "film's_making": "The film is modelled by 6 cubic and periodic cells of 165 atoms, with no surface and no hydrogen of their own. They're fully oxidised (In at +3, W at +6), so no cation dopes them, and they have no carriers. A learned potential cooled each from a melt, at 30 K/ps from 1,900 to 700 K, at no pressure. Its cations began mixed at random, and cells so small can't show whether they would separate. r²SCAN relaxed the cells to zero pressure, though a cube keeps a shear stress, mostly of 1 to 2 GPa, and aged them: it put a vacancy (neutral, and +2) or a proton at each O, or a hydride beside each metal atom, relaxed, undid that and relaxed again, and kept forms that were over 0.04 eV lower with no O–O or metal–metal bond. A wider search can still find lower ones. A sputtered or ALD film isn't made so, and its structure may differ.", "definitions": "The gap is from the highest filled level to the lowest empty one. The former is a localised tail state, so it isn't a Tauc gap. An edge's zero is the electrostatic potential within 0.5 Å of the O nuclei, less the free atom's, as a mean. It depends on the PAW datasets, so only changes between films in one method mean anything. Those aren't band offsets, since the zero moves with O's neighbours, as a core level does. The mass is the mean of three at the conduction band's minimum, with no carriers. The ions' part is harmonic and at fixed strain, and one soft mode can raise it greatly, so a film's is its cells' median. A metal atom is bonded to each O within 2.65 Å for In and 2.55 Å for W. The number of atoms that a state is spread over is the inverse of the sum of their shares' squares. Bragg strength is the mean of the three largest |⟨exp(ik·r)⟩|², and crystal-like atoms are counted by Steinhardt's q₆, each for the more ordered of the cations and the anions. A cell that passed 0.35 or 25% was dropped.", "known_errors": "The following tests are of the same methods in amorphous In–Ga–Zn oxides, and not in this film. In one cell of InGaZnO₄, Γ alone gave gaps within 0.05 eV (1.1%) of this mesh's in r²SCAN, TASK, HSE06, PBE0, DD-RSH-CAM and G₀W₀, and finer meshes raised r²SCAN's ε∞ by 0.4%. G₀W₀'s gap there, at Γ, was 21% wider from HSE06 than from r²SCAN. Before any ageing, eight cells of InGaZnO₄ that were three times as large had mean gaps at Γ 11 ± 4% narrower in r²SCAN and 7 ± 2% in HSE06 than eight of 168 atoms (with standard errors). So the gap isn't converged in size, probably since a larger cell holds a deeper tail state. In r²SCAN those cells were 1.3 ± 0.8% denser, and their mean bonds 0.1 to 0.2% longer. For ten cells drawn at random across the films, r²SCAN in VASP (at 600 eV, with its own PAW datasets) gave gaps at Γ 1.2 to 2.7% narrower than our DFT code's, and pressures of 0.8 to 1.1 GPa, which our DFT code's stiffnesses turn into 0.8 to 1.2% more volume. With harder datasets, at 750 eV and Γ alone, one of them had −0.6 GPa.", "lab_check": "Measured amorphous oxides with Sn, Si or Mg were compared with the nearest of our films, or with a mean of two. Films with W, Al, Hf or any other added cation weren't checked, nor were any masses, edges or permittivities. Four densities, of In–Si and In–Sn oxides, were 7.2% off in r²SCAN (root mean square), and their changes by 60% of the measured ones, which misses our bars of 5 and 50%. In–Si's three were 5 to 9% too high and In–Sn's 4% too low, but they were measured in different ways. With no bar set, ours were 16 and 21% denser than an ALD Sn–Zn oxide and SnO₂ from solution. The peaks of nine In–O, Sn–O and Zn–O bond lengths were 0.8% off (root mean square), within our bar of 2%. Against six measured gaps of oxides with Sn or Mg, HSE06's were 17 to 45% too narrow (31% on average), which misses our bar of 15%, r²SCAN's 63% and TASK's 36%, while DD-RSH-CAM's were on average 18% too wide. HISS's and DD-PBE0's were 12 and 15% off, either way (root mean squares). No method gave the changes from film to film better than guessing none, though the papers' ways of reading a gap differ by about as much as their films do. A measured gap is an extrapolated onset, which leaves out the tail states that set these.", "cell": 5, "structure_in_r²SCAN": {"cube's_side_Å": 13.1703, "positions_Å": ["In 3.725 8.750 7.987", "In 5.034 9.357 4.054", "In 5.210 6.713 6.077", "In 1.100 7.663 6.572", "In 11.566 8.232 9.562", "In 5.414 2.403 1.931", "In 12.854 4.309 5.559", "In 6.899 4.561 7.937", "In 10.557 3.757 1.114", "In 12.879 2.232 8.193", "In 4.484 3.904 12.213", "In 9.895 3.102 6.106", "In 2.404 12.840 8.807", "In 11.099 12.963 5.818", "In 1.011 3.855 0.288", "In 12.516 6.531 12.354", "In 2.603 6.791 0.349", "In 5.298 6.033 2.449", "In 6.229 11.944 1.278", "In 0.424 10.749 7.601", "In 1.582 9.477 10.802", "In 5.570 12.974 4.348", "In 5.041 3.344 5.203", "In 9.230 10.283 13.017", "In 2.602 0.914 2.470", "In 1.966 2.912 10.252", "In 6.043 8.624 0.682", "In 12.333 1.930 3.046", "In 7.253 4.971 0.148", "In 8.483 7.608 7.909", "In 10.837 9.461 6.612", "In 8.016 3.875 3.554", "In 3.216 10.925 0.680", "In 7.598 1.105 6.537", "In 6.002 10.749 6.925", "In 1.026 0.964 5.561", "In 3.936 0.641 12.178", "In 0.696 0.631 12.923", "In 9.883 0.508 9.136", "In 9.285 6.927 1.117", "In 2.532 11.134 5.303", "In 2.563 4.734 7.160", "In 4.875 10.981 10.750", "In 12.056 5.288 8.652", "In 9.480 6.135 10.611", "In 1.931 6.289 10.292", "In 8.804 0.932 2.977", "In 0.217 11.959 2.918", "In 12.604 5.985 2.521", "In 9.992 6.567 4.792", "W 8.404 11.127 4.403", "W 7.480 1.338 12.014", "W 2.423 3.933 3.378", "W 8.414 10.315 9.541", "W 5.163 1.428 9.202", "W 1.377 8.952 3.236", "W 11.831 11.377 11.341", "W 11.049 9.247 2.751", "W 6.408 6.982 10.568", "W 11.567 3.105 11.145", "O 11.522 3.849 7.263", "O 6.065 4.532 3.816", "O 3.141 6.832 6.889", "O 2.050 9.583 6.786", "O 7.346 12.429 3.086", "O 9.678 10.266 10.991", "O 1.199 1.200 9.397", "O 11.801 11.265 6.794", "O 9.275 10.231 3.111", "O 5.243 7.264 9.301", "O 8.536 2.087 4.759", "O 0.207 12.031 11.934", "O 7.117 6.974 1.495", "O 10.724 4.544 10.210", "O 0.886 4.803 3.722", "O 12.356 1.703 12.009", "O 10.921 7.463 11.451", "O 6.153 0.833 10.918", "O 11.172 5.923 0.885", "O 4.822 0.194 2.389", "O 4.993 4.652 6.838", "O 12.552 3.626 1.749", "O 10.337 6.669 8.681", "O 8.411 6.361 12.364", "O 3.228 5.288 2.516", "O 8.861 0.947 10.979", "O 1.850 2.268 12.276", "O 1.783 12.410 6.830", "O 8.777 4.748 1.710", "O 12.678 4.388 12.072", "O 4.952 10.174 1.871", "O 11.305 9.232 4.508", "O 7.510 9.689 8.003", "O 5.764 5.519 11.576", "O 3.987 2.533 3.459", "O 3.210 10.152 11.868", "O 1.331 2.247 3.879", "O 13.152 3.635 9.743", "O 1.333 7.622 11.968", "O 11.880 5.876 4.455", "O 9.601 12.678 4.315", "O 2.136 12.820 4.073", "O 7.075 6.418 6.984", "O 12.608 0.729 6.908", "O 13.042 6.611 9.936", "O 7.578 5.623 9.668", "O 4.626 11.341 5.253", "O 1.162 3.017 6.699", "O 0.622 10.386 4.285", "O 2.358 2.986 1.671", "O 2.404 8.132 9.439", "O 0.507 5.715 7.040", "O 2.640 4.652 9.245", "O 6.391 0.470 8.304", "O 4.008 2.378 10.731", "O 9.972 7.546 2.998", "O 7.397 2.308 2.281", "O 12.504 0.134 4.269", "O 6.940 10.029 4.404", "O 7.584 0.244 0.260", "O 5.152 2.005 13.100", "O 1.084 7.656 4.463", "O 9.219 10.662 5.884", "O 9.978 9.377 8.646", "O 12.512 9.728 10.854", "O 0.375 0.596 1.784", "O 9.702 0.845 7.087", "O 10.197 3.215 12.317", "O 10.809 11.672 12.780", "O 5.747 1.480 5.541", "O 9.076 4.790 5.047", "O 7.506 3.095 12.280", "O 4.953 11.944 12.743", "O 5.838 3.039 9.015", "O 0.743 5.913 0.850", "O 8.126 3.042 7.337", "O 6.962 10.681 10.553", "O 11.688 10.849 2.250", "O 7.968 8.053 10.004", "O 9.569 7.898 6.208", "O 12.653 8.722 7.659", "O 2.693 5.049 12.155", "O 7.361 10.285 0.552", "O 4.511 7.236 0.870", "O 4.632 10.569 8.644", "O 10.219 8.880 0.938", "O 5.442 4.394 0.981", "O 4.000 12.919 10.208", "O 3.079 4.205 5.104", "O 5.198 7.295 4.081", "O 5.109 8.866 6.380", "O 11.379 12.342 9.942", "O 8.749 11.940 8.937", "O 12.682 8.321 2.416", "O 5.983 8.280 11.757", "O 11.593 2.824 4.793", "O 11.174 2.012 9.626", "O 2.997 9.490 3.993", "O 10.400 1.883 2.099", "O 7.124 12.268 5.813", "O 3.782 1.336 8.082", "O 1.378 11.076 9.405", "O 2.130 8.140 1.857", "O 2.607 13.045 0.467", "O 1.528 10.618 1.871"], "greatest_shear_stress_from_being_held_cubic_GPa": 1.3}, "network_in_r²SCAN": {"percent_of_atoms_by_their_number_of_bonds": {"In": {"4": 4, "5": 46, "6": 46, "7": 4}, "W": {"4": 10, "5": 20, "6": 70}, "O": {"2": 22, "3": 41, "4": 37}}, "bonds'_quartiles_Å": {"In–O": [2.096, 2.159, 2.224], "W–O": [1.796, 1.878, 2.029]}, "percent_of_linked_polyhedra_that_share": {"a corner": 71, "an edge": 27, "a face": 2}, "radius_of_a_cell's_widest_void_to_the_nuclei_Å": 2.6, "Bragg_strength": 0.13, "percent_of_crystal-like_atoms": 0, "mean_Bader_charges_e": {"In": 1.96, "W": 3.08, "O": -1.23}}, "edge_states_in_HSE06": {"highest_filled": {"atoms_that_it_is_spread_over": 5, "percent_on": {"In": 5, "W": 0, "O": 95}}, "lowest_empty": {"atoms_that_it_is_spread_over": 125, "percent_on": {"In": 43, "W": 2, "O": 55}}}, "warnings_on_these_values": ["permittivities: soft_polar_mode", "DD-PBE0's ε∞: coarse_field_mesh"], "values": {"gap, in eV": {"r²SCAN": 1.72, "TASK": 2.66, "HSE06": 2.72, "HISS": 3.63, "DD-PBE0": 3.5, "DD-RSH-CAM": 4.23}, "valence edge against a reference at the O atoms, in eV": {"r²SCAN": -10.21, "TASK": -10.73, "HSE06": -10.94, "HISS": -11.97, "DD-PBE0": -11.41, "DD-RSH-CAM": -12.14}, "conduction edge against a reference at the O atoms, in eV": {"r²SCAN": -8.5, "TASK": -8.07, "HSE06": -8.22, "HISS": -8.35, "DD-PBE0": -7.91, "DD-RSH-CAM": -7.91}, "electron's effective mass, in m₀": {"r²SCAN": 0.333, "TASK": 0.404, "HSE06": 0.343}, "optical permittivity ε∞": {"r²SCAN": 4.29, "DD-PBE0": 3.9}, "ions' part of the static permittivity": {"r²SCAN": 10.8}, "density, in g/cm³": {"r²SCAN": 6.73}, "mean In–O bond, in Å": {"r²SCAN": 2.175}, "mean W–O bond, in Å": {"r²SCAN": 1.927}, "mean number of bonds of In": {"r²SCAN": 5.5}, "mean number of bonds of W": {"r²SCAN": 5.6}, "mean number of bonds of O": {"r²SCAN": 3.15}}, "ageing_in_r²SCAN": {"trials": 456, "distinct_lower_forms_found,_summed_over_their_rounds": 2, "lower_forms_taken": 1, "each_cell's_fall_in_energy_eV": [0.38], "like_trials_afterwards_at_random_sites": 24, "falls_of_over_0.04_eV_in_those": []}, "note_on_the_runs": "A run of the ageing, or of its test, holds up to about 50 relaxations, of which only the longest gives the steps and atoms below. A figure in a warning there is one run's.", "run_times": ["anneals by molecular dynamics, and relaxations with a learned potential, and not DFT, 3 runs (165 atoms): 51 to 385 s each on one shared H100.", "r²SCAN relaxation of the atoms and the volume, in our DFT code, 2 runs (165 atoms): 47 to 59 s each on 16 vCPUs (AMD EPYC, Intel Xeon).", "rough r²SCAN relaxations that age the cell, in our DFT code, 152 runs (164 to 166 atoms): 262 to 2,355 s each on 8 vCPUs (AMD EPYC, Intel Xeon).", "r²SCAN relaxations of the ageing's lower forms, in our DFT code (165 atoms): 52 s on 16 vCPUs (Intel Xeon).", "permittivities by perturbation theory, in r²SCAN and then DD-PBE0, in our DFT code (165 atoms): 95 s on one H100.", "single points in r²SCAN, TASK, HSE06, HISS, DD-PBE0, DD-RSH-CAM, with the search for lower states, in our DFT code (165 atoms): 210 s on one H100.", "effective masses by perturbation theory, in r²SCAN, TASK and HSE06, in our DFT code (165 atoms): 35 s on one H100.", "r²SCAN relaxations that test the cell's ageing, in our DFT code (164 atoms): 2,256 s on 16 vCPUs (Intel Xeon)."]}